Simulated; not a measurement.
{"formula": "TiTaW6", "space_group": "P4/mmm", "property": "orbital make-up of the electronic states", "method": {"name": "r²SCAN, with Löwdin's projections of the states", "program": "our DFT code", "known_error": "In our tests on 61 crystals, our DFT code and VASP agreed within 0.05 eV on a centre and 1 point on a share nine times in ten, but another choice of orbitals often changes a share by 10 to 60% of itself, and typically moves a centre by 0.1 eV, or by 0.3 for an early metal's d and 0.7 for a metal's p."}, "notes": ["Our DFT code projects the states on free atoms' orbitals, made orthogonal by Löwdin's method, and our own script averages over energy, so counts and shares are approximate.", "A shell's centre is the mean energy of the middle 80% of its filled states, over all its element's atoms, and its marks are the means around their 10% and 90% points. Its count includes its share of the bonds, so a formally empty shell has one too.", "Energies are from the Fermi level, and states are counted down to −17 eV. A shell may have gaps between its marks, so its centre is a mean and needn't be a level. Weight in a distant band can pull a mark far out, and the centre too.", "Densities of states are of both spins, and are converged to about 5%, except beside narrow peaks and in dips. Those at the Fermi level are averaged over about 0.1 eV, so beside a steep edge they take in its tail.", "The rest of the states lies in shells that aren't named, such as most elements' outer s, or in no orbital, as between the atoms. Most metals' empty p shells aren't projected on, so their neighbours' counts and shares take in part of that weight.", "These states are calculated without spin–orbit coupling, which would split Ta 5d and W 5d."], "values": {"filled_shells": {"Ti 3d": {"electrons_per_atom": 2.9, "centre_eV": -1.57, "lower_mark_eV": -4.1, "upper_mark_eV": -0.3}, "Ta 5d": {"electrons_per_atom": 4.1, "centre_eV": -2.4, "lower_mark_eV": -4.8, "upper_mark_eV": -0.6}, "W 5d": {"electrons_per_atom": 5.0, "centre_eV": -2.4, "lower_mark_eV": -4.5, "upper_mark_eV": -0.7}}, "states_at_the_fermi_level_per_eV_per_atom": 0.53, "mean_states_per_eV_per_atom_in_ranges_from_the_fermi_level": {"−1.5 to 0 eV": 1.14, "−0.3 to 0 eV": 0.76, "0 to 0.3 eV": 0.43, "0 to 1.5 eV": 0.39}, "shares_at_the_fermi_level_percent": {"W 5d": 57, "Ti 3d": 15, "Ta 5d": 9, "the rest": 19}, "states_at_the_fermi_level_per_eV_per_atom_of_its_element": {"Ti 3d": 0.64, "Ta 5d": 0.37, "W 5d": 0.4}}, "structure": {"cell": {"a": 4.492, "c": 6.359}, "sites": [["Ti", "1a", 0, 0, 0], ["Ta", "1d", 0.5, 0.5, 0.5], ["W", "1b", 0, 0, 0.5], ["W", "1c", 0.5, 0.5, 0], ["W", "4i", 0, 0.5, 0.2486]], "relaxed_in": "r²SCAN", "starting_structure": "a calculated one from the Open Quantum Materials Database"}, "ground_state": {"method": "r²SCAN", "program": "our DFT code", "energy_above_hull_meV_per_atom": 28, "magnetic_order": "none"}, "notes_on_the_results": {"notes": ["Within 1.5 eV of the Fermi level the density of states, per eV and atom and averaged over about 0.1 eV, is highest (1.39) at −0.95 eV. It stays above half of that from −2.78 to −0.08 eV, which reaches beyond those 1.5 eV. Within 1.5 eV of the Fermi level it is lowest (0.29) at +0.50 eV."]}, "run_times": {"this_property": ["Our DFT code, r²SCAN single point with density of states (8 atoms, 384 k-points, 2,475-point k-mesh for the density of states): 14 s on 16 vCPUs (AMD EPYC)."]}}